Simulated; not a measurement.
{"material": "amorphous SiO₂/largely crystalline HfO₂ with an oxide layer of 75% Sm and 25% Ti", "family": "dipole layers between amorphous silica and largely crystalline hafnia", "design": {"dopant": "Ti", "codopant": "Sm", "share": 75}, "added_cations_1e14_per_cm2": {"Sm": 5.44, "Ti": 1.81}, "method": "Learned potentials made this structure. NEP89 quenched the two films, and PET-MAD relaxed them, and then, with every mass set to 25 u, melted the middle of the stack at 5000 K, held it at 3200 K for 4.5 ps, cooled it to 1400 K in 9 ps and then to 100 K, and relaxed it. r²SCAN in our DFT code at 500 eV (PAW, Γ point, dipole correction) then relaxed it for up to 12 steps, towards 0.12 eV/Å. Atoms tagged 0 stayed where the potentials put them, and those tagged 2 moved as one body. The undoped stacks' and crystalline oxides' values were calculated beforehand in our DFT code, with the same PAW files. A threshold shift is the vacuum step of a blank, which is the same stack with a layer of HfO₂, less this stack's. The learned potential is poor for open 4f shells, so it melted Y in place of Sm, and only the DFT relaxation tells the two apart. There Sm is trivalent, with its 4f electrons held in the core, so their levels are left out of the gap.", "check_against_measurements": "This method missed its check: for six elements, differences between mean shifts were 0.32 V off, where 0.25 was allowed and predicting no change gives 0.44. That supports a large change's direction, and not its size. The other quantities are unchecked. No measured shift was compared for Sm. Measured with Ti alone, in other stacks: about +0.25 V for 1 nm of its oxide (Maeng et al., Applied Physics Letters 96, 082905, 2010).", "limits": "There is no silicon channel, gate metal or fixed charge, and the layer was put at the interface by hand. The potentials have no explicit long-range electrostatics. PET-MAD's energies favour large dipoles more than r²SCAN's do, so it probably exaggerates differences between layers. The slab's free faces can set its gap. The melt's height is fixed by an assumed volume for each oxide, which the added thickness mostly repeats.", "note": "This is one small glass. Its step scatters from glass to glass by 0.6 to 1.2 V, depending on the layer, so only the mean of many is a prediction. A state's shares are as our DFT code divides it among the atoms, and another division would give other shares.", "caution": "Some of these results are doubtful; see the notes after them.", "zero_of_the_shifts": "The blank only adds HfO₂ to HfO₂, which should shift nothing, yet its vacuum step lies 0.26 ± 0.05 V from that of the stack with no layer, for an unknown cause. So the zero of these shifts is unsure by about that much, and those from the blank were mostly more negative than the measured ones.", "threshold_shift_of_all_cells_V": {"mean": -0.375, "standard_error": 0.073, "cells": 128, "mean_from_the_stack_with_no_layer": -0.11}, "r2SCAN": {"vacuum_step_hafnia_less_silica_eV": -0.952, "slab_gap_eV": 3.243, "highest_filled_state_shares": {"O": 0.93, "Si": 0.0, "Hf": 0.06, "Sm": 0.0, "Ti": 0.0}, "lowest_empty_state_shares": {"O": 0.2, "Si": 0.01, "Hf": 0.01, "Sm": 0.01, "Ti": 0.77}, "threshold_shift_V": -0.47, "largest_force_left_eV_per_angstrom": 0.111, "dopants": {"Sm": {"effective_coordination_number": 5.21, "oxygen_bond_angstrom": 2.322, "share_of_its_oxygens_on_Si": 0.52, "share_of_its_oxygens_on_Hf": 0.48}, "Ti": {"effective_coordination_number": 4.09, "oxygen_bond_angstrom": 1.852, "share_of_its_oxygens_on_Si": 0.38, "share_of_its_oxygens_on_Hf": 0.38}}, "Si_O_Si_bridges": 40, "oxygens_on_one_Si": 16, "O_O_bonds": 0}, "structure_from_the_learned_potentials": {"cell_angstrom": [10.5, 10.5, 29.0], "elements": "O O Si O O O O O O Si Si O Si Si Si O O O Si O O O Si O O O Si Si O O Si O O O Si O Si O O Si O O O O O Si O Si O Si Si O O Si Si Si O O O O O Si O O O O Si Si O O O O Hf Hf O Hf O O Hf O Hf O O Hf Hf O Hf O Hf O O O O O O Hf O O O O O Hf O Hf O O Hf Hf O O Hf O O O O O O O O O Hf O O O O Hf O O Hf Hf Hf O O Hf O Hf Hf O O O O O Hf O O Sm O O O O O Sm O Sm O O Sm O O Ti O Sm Sm O Ti", "tags": "100001000111110101000100000111101001000111011101100111001001000100101010111212121111222121222211111122111121212122212122121122121111222222221122111111111111111111111", "positions_angstrom": [[5.372, 4.424, 10.194], [2.27, 1.735, 8.398], [4.449, 5.534, 6.2], [8.019, 7.15, 5.207], [8.524, 3.012, 6.432], [0.612, 4.611, 10.62], [5.318, 6.712, 5.459], [0.569, 9.319, 8.647], [6.514, 10.289, 7.698], [2.858, 0.761, 9.601], [1.19, 6.705, 15.328], [5.675, 8.578, 9.608], [2.457, 3.756, 16.1], [0.28, 1.237, 11.496], [6.81, 8.898, 8.515], [2.246, 3.405, 17.669], [5.598, 1.404, 5.834], [8.321, 9.046, 9.156], [6.651, 0.181, 6.099], [6.735, 7.722, 7.405], [9.37, 0.597, 7.851], [6.778, 0.488, 11.546], [8.494, 4.187, 7.544], [1.124, 5.967, 8.323], [9.398, 8.479, 6.898], [2.342, 7.92, 7.176], [1.857, 1.486, 6.81], [9.706, 3.923, 10.196], [4.269, 0.894, 10.432], [9.352, 3.826, 14.317], [7.831, 4.257, 13.992], [7.057, 4.287, 8.245], [4.342, 6.702, 11.252], [2.818, 5.676, 6.106], [5.484, 4.293, 8.589], [3.883, 4.301, 12.448], [4.62, 2.615, 6.332], [8.17, 0.663, 5.663], [8.886, 5.684, 7.128], [5.446, 7.832, 11.033], [10.007, 10.332, 11.605], [6.841, 7.083, 11.3], [1.88, 10.378, 6.578], [2.501, 7.582, 15.542], [9.822, 2.467, 10.939], [1.54, 5.772, 9.883], [4.791, 5.529, 7.795], [4.142, 5.075, 11.065], [5.107, 9.126, 12.009], [1.972, 9.331, 7.811], [1.638, 6.504, 6.856], [8.658, 5.08, 10.787], [2.584, 9.218, 12.935], [8.196, 6.336, 11.8], [9.27, 1.555, 6.528], [6.573, 7.714, 5.785], [1.425, 7.127, 10.68], [0.367, 1.914, 6.251], [4.869, 4.063, 5.6], [6.988, 3.222, 13.099], [4.868, 2.918, 7.934], [9.285, 6.987, 6.246], [3.149, 9.836, 8.803], [7.916, 5.71, 13.245], [9.59, 3.572, 8.572], [6.321, 9.27, 5.313], [5.21, 0.282, 11.627], [9.541, 9.507, 8.154], [1.67, 0.93, 10.701], [3.066, 2.214, 6.012], [2.953, 5.003, 9.972], [0.346, 6.641, 5.854], [4.761, 4.608, 19.683], [8.588, 4.738, 19.564], [9.946, 0.674, 20.036], [3.169, 0.768, 22.256], [6.699, 0.442, 20.154], [8.418, 9.86, 21.777], [5.185, 9.728, 19.672], [6.667, 7.455, 23.79], [9.266, 9.275, 16.019], [1.665, 2.685, 15.124], [10.275, 5.846, 20.165], [6.189, 3.605, 16.952], [10.168, 6.016, 22.267], [3.164, 4.642, 23.74], [8.422, 3.351, 23.363], [7.382, 8.392, 16.779], [4.92, 8.603, 23.361], [1.811, 8.462, 18.564], [1.42, 7.132, 21.974], [4.917, 1.886, 21.97], [4.919, 7.134, 21.972], [3.166, 9.892, 23.724], [10.114, 8.526, 20.149], [8.465, 9.73, 19.607], [9.1, 7.674, 12.042], [0.67, 1.728, 13.021], [10.427, 9.617, 14.253], [6.913, 8.417, 19.702], [10.167, 7.454, 23.79], [3.169, 6.015, 22.267], [3.237, 0.252, 20.102], [1.477, 4.54, 19.554], [3.061, 3.174, 20.054], [10.14, 0.812, 16.055], [6.668, 6.018, 22.264], [3.292, 1.799, 18.638], [10.172, 2.201, 23.783], [10.231, 3.461, 19.318], [8.419, 8.606, 23.362], [4.823, 8.156, 18.371], [8.424, 4.61, 21.784], [1.423, 1.886, 21.965], [1.414, 9.857, 21.776], [7.882, 3.464, 18.087], [6.671, 9.898, 23.733], [7.881, 0.345, 17.738], [4.924, 9.858, 21.778], [10.173, 4.644, 23.741], [1.155, 9.937, 19.668], [3.169, 2.198, 23.79], [6.642, 5.527, 20.107], [4.679, 0.241, 17.919], [4.914, 4.608, 21.784], [4.918, 3.351, 23.365], [1.274, 5.837, 18.109], [6.669, 4.644, 23.735], [6.4, 10.471, 16.332], [6.618, 7.132, 18.146], [0.012, 7.275, 18.497], [3.206, 5.758, 20.106], [8.417, 7.134, 21.972], [10.17, 0.766, 22.257], [6.668, 2.204, 23.786], [1.419, 8.601, 23.361], [6.668, 0.769, 22.258], [3.171, 7.452, 23.793], [10.168, 9.896, 23.732], [8.42, 1.885, 21.97], [10.431, 7.41, 16.2], [2.478, 0.088, 15.284], [1.421, 3.35, 23.363], [1.419, 4.606, 21.782], [4.04, 3.758, 15.761], [0.748, 8.224, 12.333], [1.593, 5.081, 15.58], [0.748, 6.479, 13.763], [6.88, 4.493, 15.308], [5.047, 2.93, 18.532], [9.841, 9.312, 17.944], [5.057, 3.021, 13.851], [4.552, 0.893, 13.049], [9.7, 1.786, 18.027], [4.88, 9.408, 15.365], [1.474, 0.902, 18.283], [8.192, 9.758, 12.605], [7.749, 10.067, 14.804], [8.565, 6.357, 18.334], [3.696, 9.95, 14.005], [5.526, 5.401, 17.828], [0.75, 4.102, 13.603], [3.273, 8.902, 16.978], [6.03, 1.855, 15.847], [0.839, 0.76, 14.719]]}, "structure_after_r2SCAN": {"cell_angstrom": [10.5, 10.5, 29.0], "elements": "O O Si O O O O O O Si Si O Si Si Si O O O Si O O O Si O O O Si Si O O Si O O O Si O Si O O Si O O O O O Si O Si O Si Si O O Si Si Si O O O O O Si O O O O Si Si O O O O Hf Hf O Hf O O Hf O Hf O O Hf Hf O Hf O Hf O O O O O O Hf O O O O O Hf O Hf O O Hf Hf O O Hf O O O O O O O O O Hf O O O O Hf O O Hf Hf Hf O O Hf O Hf Hf O O O O O Hf O O Sm O O O O O Sm O Sm O O Sm O O Ti O Sm Sm O Ti", "tags": "100001000111110101000100000111101001000111011101100111001001000100101010111212121111222121222211111122111121212122212122121122121111222222221122111111111111111111111", "positions_angstrom": [[5.407, 4.414, 10.2], [2.27, 1.735, 8.398], [4.449, 5.534, 6.2], [8.019, 7.15, 5.207], [8.524, 3.012, 6.432], [0.66, 4.703, 10.612], [5.318, 6.712, 5.459], [0.569, 9.319, 8.647], [6.514, 10.289, 7.698], [2.88, 0.76, 9.57], [1.574, 6.754, 15.164], [5.648, 8.54, 9.561], [2.788, 3.779, 15.951], [0.335, 1.253, 11.46], [6.81, 8.898, 8.515], [2.446, 3.284, 17.47], [5.598, 1.404, 5.834], [8.319, 9.043, 9.16], [6.651, 0.181, 6.099], [6.735, 7.722, 7.405], [9.37, 0.597, 7.851], [6.901, 0.571, 11.14], [8.494, 4.187, 7.544], [1.124, 5.967, 8.323], [9.398, 8.479, 6.898], [2.342, 7.92, 7.176], [1.857, 1.486, 6.81], [9.769, 3.954, 10.168], [4.303, 0.941, 10.345], [9.674, 3.932, 13.987], [8.134, 4.312, 13.772], [7.057, 4.287, 8.245], [4.5, 6.691, 11.303], [2.818, 5.676, 6.106], [5.484, 4.293, 8.589], [3.802, 4.326, 12.404], [4.62, 2.615, 6.332], [8.17, 0.663, 5.663], [8.886, 5.684, 7.128], [5.551, 7.852, 11.019], [10.016, 10.384, 11.59], [7.022, 7.26, 11.287], [1.88, 10.378, 6.578], [2.884, 7.645, 15.323], [9.947, 2.511, 10.9], [1.632, 5.81, 9.845], [4.791, 5.529, 7.795], [4.18, 5.093, 11.044], [5.388, 9.208, 11.961], [1.972, 9.331, 7.811], [1.638, 6.504, 6.856], [8.687, 5.106, 10.658], [2.924, 9.376, 12.716], [8.368, 6.381, 11.668], [9.27, 1.555, 6.528], [6.573, 7.714, 5.785], [1.705, 7.193, 10.56], [0.367, 1.914, 6.251], [4.869, 4.063, 5.6], [7.252, 3.33, 12.849], [4.868, 2.918, 7.934], [9.285, 6.987, 6.246], [3.149, 9.836, 8.803], [8.091, 5.825, 13.135], [9.59, 3.572, 8.572], [6.321, 9.27, 5.313], [5.367, 0.374, 11.434], [9.541, 9.507, 8.154], [1.694, 0.849, 10.656], [3.066, 2.214, 6.012], [3.025, 5.005, 9.917], [0.346, 6.641, 5.854], [5.192, 4.622, 19.495], [9.009, 4.772, 19.391], [10.435, 0.684, 19.832], [3.62, 0.784, 22.054], [7.166, 0.473, 19.94], [8.87, 9.876, 21.575], [5.651, 9.759, 19.474], [7.118, 7.471, 23.588], [9.659, 9.355, 15.872], [2.13, 2.734, 14.869], [10.706, 5.877, 19.968], [6.612, 3.602, 16.802], [10.619, 6.032, 22.065], [3.616, 4.658, 23.539], [8.873, 3.367, 23.161], [7.816, 8.387, 16.574], [5.371, 8.619, 23.159], [2.243, 8.337, 18.51], [1.871, 7.148, 21.773], [5.368, 1.902, 21.768], [5.37, 7.15, 21.77], [3.617, 9.908, 23.522], [10.509, 8.526, 19.953], [8.915, 9.75, 19.41], [9.369, 7.631, 11.77], [0.884, 1.731, 12.915], [10.96, 9.602, 14.246], [7.371, 8.443, 19.487], [10.618, 7.47, 23.588], [3.62, 6.031, 22.065], [3.707, 0.296, 19.908], [1.893, 4.541, 19.377], [3.476, 3.188, 19.815], [10.498, 0.91, 15.815], [7.119, 6.034, 22.062], [3.731, 1.79, 18.423], [10.623, 2.217, 23.582], [10.639, 3.485, 19.253], [8.87, 8.622, 23.16], [5.268, 8.206, 18.168], [8.875, 4.626, 21.582], [1.874, 1.902, 21.763], [1.865, 9.874, 21.575], [8.324, 3.487, 17.901], [7.122, 9.914, 23.531], [8.333, 0.311, 17.476], [5.375, 9.875, 21.576], [10.624, 4.66, 23.539], [1.587, 9.888, 19.479], [3.62, 2.214, 23.588], [7.077, 5.551, 19.921], [5.164, 0.283, 17.723], [5.365, 4.624, 21.582], [5.369, 3.367, 23.163], [1.682, 5.796, 17.904], [7.12, 4.661, 23.533], [6.785, 10.485, 16.122], [7.041, 7.158, 17.942], [0.434, 7.255, 18.295], [3.647, 5.77, 19.904], [8.868, 7.151, 21.771], [10.622, 0.783, 22.055], [7.12, 2.22, 23.584], [1.87, 8.618, 23.16], [7.12, 0.785, 22.056], [3.622, 7.468, 23.591], [10.619, 9.912, 23.53], [8.871, 1.902, 21.768], [10.834, 7.421, 16.073], [2.946, 0.2, 15.102], [1.872, 3.366, 23.161], [1.87, 4.622, 21.58], [4.397, 3.817, 15.769], [0.99, 8.391, 12.209], [1.977, 5.126, 15.407], [1.084, 6.565, 13.614], [7.205, 4.466, 15.115], [5.484, 2.927, 18.366], [10.339, 9.368, 17.766], [5.318, 3.107, 13.76], [4.864, 0.979, 12.896], [10.158, 1.854, 17.822], [5.303, 9.419, 15.15], [2.078, 0.645, 17.947], [8.104, 9.608, 12.334], [8.134, 10.076, 14.592], [8.978, 6.359, 18.137], [4.08, 9.985, 13.835], [5.974, 5.401, 17.653], [1.201, 4.199, 13.311], [3.573, 9.043, 16.84], [6.399, 1.866, 15.662], [1.241, 0.793, 14.546]]}, "notes_on_the_results": {"known_limit": "Where our DFT code holds a lanthanide's 4f shell in the core, it uses pslibrary's PAW files with an added f projector. That projector was set by agreement with VASP, so a repeat in VASP isn't wholly independent. "}, "run_times": ["melt and quench of 2 cells with the learned potential PET-MAD, 64 runs (165 atoms): 2,816 to 5,030 s each on 4 vCPUs (AMD EPYC, Intel Xeon).", "r²SCAN relaxation in our DFT code, 128 runs (165 atoms): 167 to 1,316 s each on 16 vCPUs (AMD EPYC, Intel Xeon).", "HSE06 single point in our DFT code, 4 runs (165 atoms): 504 to 948 s each on 16 vCPUs (AMD EPYC, Intel Xeon)."]}